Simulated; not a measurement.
{"formula": "Ba4Cu3Ge20", "space_group": "Pm-3n", "property": "surface energy and work function", "of": {"face": "(1 1 0)", "termination": "half a plane of BaCu, with Ge at 0.48 Å beneath it as cut"}, "method": {"name": "r²SCAN on a slab", "program": "dft", "known_error": "In our r²SCAN tests, work functions were 0.2 eV too low on average and up to 0.7 (37 faces of 16 crystals), and five elements' mean surface energies within 21% of measurement; compounds' are untested."}, "notes": ["The surface stress is rough: in our test on one face of a metal, it went from 0.8 to 1.9 N/m with the mesh and the thickness.", "The cut leaves half of one plane on each side, and a face that ends in a whole plane can have very different values.", "The cut breaks 19.8 Ba–Ge (3.55 to 3.98 Å), 5.0 Ba–Cu (3.78 Å), 5.0 Cu–Ge (2.41 Å) and 2.5 Ge–Ge (2.47 Å) bonds per nm², besides 5.0 Ba–Ge (4.13 Å) contacts, for the two new faces together.", "The slab is bare and stoichiometric. A learned potential (PET-OMat) chose its cut and starting positions, from which r²SCAN relaxed it. A reconstruction may have been missed, and no other thickness was tried."], "caution": "Some of these results are doubtful; see the notes after them.", "structure": {"cell": {"a": 10.687}, "sites": [["Ba", "2a", 0, 0, 0], ["Ba", "6c", 0.25, 0, 0.5], ["Cu", "6d", 0.25, 0.5, 0], ["Ge", "16i", 0.1832, 0.1832, 0.1832], ["Ge", "24k", 0, 0.1197, 0.3163]], "relaxed_in": "r²SCAN", "starting_structure": "a measured one from the Crystallography Open Database", "slab": {"atoms": 108, "thickness_A": 15.1, "surface_cell": {"a": 10.69, "b": 15.11, "gamma": 90.0}}}, "values": {"surface_energy_J_per_m2": 0.79, "work_function_eV": 3.98, "tensile_surface_stress_averaged_over_directions_N_per_m": -0.2, "outer_atoms_move_out_from_slab_middle_A": {"Ba": -0.56, "Cu": -1.56}}, "ground_state": {"method": "r²SCAN", "program": "dft", "energy_above_hull_meV_per_atom": 0, "magnetic_order": "none"}, "notes_on_the_results": {"notes": ["Relaxing forms new Cu–Ge bonds of 2.52 Å in place of severed ones.", "It moves Cu atoms by up to 1.6 Å, so the values are of a face that has rearranged, and may no longer end as it was cut.", "Another cut of this face gives 0.8 J/m², as the mean of its two sides.", "The remaining notes are on the crystal's structure and ground state.", "The ground state's Fermi level lies about 0.1 eV below a gap of about 0.4 eV, with 2 holes between them for every 54 atoms."]}, "run_times": {"this_property": ["The learned potential PET-OMat, first guess at the structure, which DFT may not use (54 atoms): 12 s on 4 vCPUs (AMD EPYC).", "The learned potential PET-OMat, screening and relaxations of candidate slabs, 3 runs (at most 112 atoms): from 4.7 min (1 face) to 7.0 min (3 faces) on 16 vCPUs (AMD EPYC), summing to 17 min.", "r²SCAN relaxation in a fixed cell, 5 runs (cell with vacuum): from 2.1 min (54 atoms, 16 k-points, 7 steps) to 16 min (108 atoms, 12 k-points, 10 steps) on 16 vCPUs (Intel Xeon), summing to 40 min.", "r²SCAN single point, 9 runs: from 1.8 min (54 atoms, 252 k-points) to 8.6 min (108 atoms, 24 k-points, cell with vacuum) on 16 vCPUs (Intel Xeon), summing to 46 min.", "Together these used 27 vCPU-hours.", "These runs were for 5 cuts of its faces together."]}}